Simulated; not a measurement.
{"formula": "Mg4CdSe5", "space_group": "P3m1", "property": "band gap", "method": {"name": "HSE06, without phonons or spin–orbit coupling, but for the values that name the coupling", "program": "dft", "known_error": "In our tests on 150 semiconductors to which it gave 1 to 4 eV, HSE06 missed the measured gap by 0.3 eV on average, and was up to about 1 eV too narrow in ionic ones."}, "notes": ["The change that spin–orbit coupling makes to the gap is from HSE06 made self-consistent with it.", "In our tests on 16 gaps under 4 eV, HSE06 with the coupling was 0.2 eV narrower than measured on average, and it can be 1 eV narrower in an ionic crystal."], "structure": {"cell": {"a": 4.23, "c": 34.218}, "sites": [["Mg", "1a", 0, 0, 0], ["Mg", "1a", 0, 0, 0.1974], ["Mg", "1a", 0, 0, 0.395], ["Mg", "1a", 0, 0, 0.5927], ["Mg", "1a", 0, 0, 0.7965], ["Mg", "1b", "1/3", "2/3", 0.0986], ["Mg", "1b", "1/3", "2/3", 0.2962], ["Mg", "1b", "1/3", "2/3", 0.4938], ["Cd", "1b", "1/3", "2/3", 0.6932], ["Cd", "1b", "1/3", "2/3", 0.8968], ["Se", "1a", 0, 0, 0.1222], ["Se", "1a", 0, 0, 0.3199], ["Se", "1a", 0, 0, 0.5175], ["Se", "1a", 0, 0, 0.7213], ["Se", "1a", 0, 0, 0.9248], ["Se", "1b", "1/3", "2/3", 0.0234], ["Se", "1b", "1/3", "2/3", 0.221], ["Se", "1b", "1/3", "2/3", 0.4187], ["Se", "1b", "1/3", "2/3", 0.6159], ["Se", "1b", "1/3", "2/3", 0.8194]], "relaxed_in": "r²SCAN+rVV10", "starting_structure": "a calculated one from the Alexandria database"}, "values": {"band_gap_eV": 2.62, "gap_type": "direct", "valence_top_at": "Γ", "conduction_bottom_at": "Γ", "least_direct_gap_eV": 2.62, "band_gap_with_spin_orbit_eV": 2.48, "least_direct_gap_with_spin_orbit_eV": 2.48}, "ground_state": {"method": "r²SCAN+rVV10", "program": "dft", "energy_above_hull_meV_per_atom": 17, "band_gap_eV": 2.16, "magnetic_order": "none"}, "run_times": {"this_property": ["HSE06 single point, 2 runs (20 atoms): 50 s (16 k-points) and 2.2 min (36 k-points) on 16 vCPUs (AMD EPYC).", "r²SCAN+SOC single point with band energies (20 atoms, 25 k-points, with a search for the band edges over many further k-points): 13 min on 16 vCPUs (AMD EPYC).", "HSE06+SOC single point (20 atoms, 16 k-points): 5.5 min on 32 vCPUs (AMD EPYC).", "r²SCAN single point (20 atoms, 36 k-points): 15 s on 4 vCPUs (AMD EPYC).", "r²SCAN single point (20 atoms, 144 k-points): 21 s on 16 vCPUs (AMD EPYC).", "r²SCAN single point with band energies (20 atoms, 36 k-points, bands at 26 k-points): 20 s on 16 vCPUs (AMD EPYC).", "r²SCAN single point with band energies (20 atoms, 36 k-points, bands at 6 k-points): 28 s on 4 vCPUs (AMD EPYC).", "Together these used 7.4 vCPU-hours."]}}